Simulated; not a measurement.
{"material": "GaN with Be on 16.7% of the cation sites and Ti on 16.7% of the cation sites, stress-free", "series": ["GaN with 8 X on cation sites and 8 Ti on cation sites, in a cell of 48 formula units, stress-free: the element X changes", "GaN with n Be on cation sites and n Ti on cation sites, in a cell of 48 formula units, stress-free: the number n changes", "GaN with 8 Be on cation sites and 8 X on cation sites, in a cell of 48 formula units, stress-free: the element X changes"], "method": "Plane-wave PAW DFT in our DFT code, with static nuclei, in a neutral periodic cell of 48 formula units, Ga32Be8Ti8N48. Structures were searched with the learned potential PET-MAD, which also proposed the steps, and relaxed on r²SCAN+rVV10's forces at the k-point (¼, ¼, ¼). Values in r²SCAN, PBEsol and LDA are each relaxed again in that functional, on its own lattice, and HSE06's are single points on the r²SCAN+rVV10 structures. Energies, gaps and charges are taken on four k-points that include Γ, after a search for lower electronic states, which also tries spin in the main method, and in the others if the gap is narrow. A gap is between the last filled and the first empty level there, a defect's included. The smooth cutoff is centred at 570 eV, or 510 eV in HSE06. The cell's size and c/a are free, and it keeps its hexagonal or cubic shape. The cations are in one fixed quasi-random arrangement. Coordinations are Hoppe's effective ones, with their weighted bond lengths. The layered structure is the wurtzite's own cell, relaxed with each column's mean buckling held at zero, so it needn't be a minimum. Rock salt and zinc blende have a quasi-random arrangement of their own. Two cells' levels are lined up by the mean electrostatic potential at their N atoms. There is no vibrational, surface or interface energy.", "known_errors": ["The checks against measurements give mean differences, for r²SCAN+rVV10 unless another method is named. Our marks were set beforehand. A value's is in brackets, and changes between compositions or stresses have to be within 50% of their size, with 80% going the right way.", "The lattice constant a, against AlScN and GaScN films: 0.8% off on 13 values (mark 1%); the changes are 31% off; 9 of 9 go the right way. This met our marks.", "The ratio c/a, against AlScN, AlBN, GaScN and ZnMgO films: 0.9% off on 20 values (mark 1.5%); the changes are 33% off; 12 of 12 go the right way. This met our marks.", "The HSE06 gap, against AlScN, AlBN, AlYN and ZnMgO films: 12% off on 13 values (mark 10%); the changes are 39% off; 7 of 8 go the right way. This missed our marks.", "The dopant's share past which rock salt is lower than wurtzite, against where it first appears in films: 33% off on 4 values (mark 25%). This missed our marks. It's 49% against 35 to 40% in AlScN, 37% against 58% in ZnMgO, and 19% against 30% in AlCrN.", "Other dopants weren't checked, nor the effects of vacancies or strain.", "VASP's r²SCAN+rVV10 differs by 1% on 7 energies (of 339 meV per formula unit on average).", "In undoped crystals, on 33 energies (of 350 meV per formula unit on average), the differences from the RPA are 3% for r²SCAN+rVV10, 5% for r²SCAN, 9% for PBEsol, 6% for LDA and 4% for HSE06.", "A doped cell's stress-free phases are searched twice, the second time harder. So a lower form may remain.", "Another quasi-random arrangement of the dopants changed 36 energies between phases by 5% on average, and 27 meV per formula unit at most."], "energy_over_the_wurtzite_phase_meV_per_formula_unit": {"layered hexagonal (held flat)": {"r²SCAN+rVV10": 310.5, "r²SCAN": 315.4, "PBEsol": 290.3, "LDA": 298.4, "HSE06": 312.7, "methods_agree_on_the_sign": "yes"}, "rock salt": {"r²SCAN+rVV10": 614.8, "r²SCAN": 654.6, "PBEsol": 581.0, "LDA": 585.8, "HSE06": 656.6, "methods_agree_on_the_sign": "yes"}, "zinc blende": {"r²SCAN+rVV10": 6.1, "r²SCAN": 6.5, "PBEsol": 3.8, "LDA": 2.7, "HSE06": 10.5, "methods_agree_on_the_sign": "yes"}}, "lowest_of_these": {"r²SCAN+rVV10": "wurtzite", "r²SCAN": "wurtzite", "PBEsol": "wurtzite", "LDA": "wurtzite", "HSE06": "wurtzite"}, "changes": {"from": "GaN, stress-free", "the layered hexagonal (held flat) phase's energy over the wurtzite phase's, in meV per formula unit": {"r²SCAN+rVV10": -179.7, "r²SCAN": -180.0, "PBEsol": -177.8, "LDA": -188.6, "HSE06": -177.0, "methods_agree_on_the_sign": "yes"}, "the rock salt phase's energy over the wurtzite phase's, in meV per formula unit": {"r²SCAN+rVV10": -276.5, "r²SCAN": -292.5, "PBEsol": -279.5, "LDA": -294.8, "HSE06": -298.5, "methods_agree_on_the_sign": "yes"}, "the zinc blende phase's energy over the wurtzite phase's, in meV per formula unit": {"r²SCAN+rVV10": -7.6, "r²SCAN": -7.5, "PBEsol": -7.8, "LDA": -8.1, "HSE06": -8.4, "methods_agree_on_the_sign": "yes"}, "the wurtzite phase's gap, in eV": {"r²SCAN+rVV10": -0.4, "r²SCAN": -0.37, "PBEsol": -0.21, "LDA": -0.49, "HSE06": -0.44, "methods_agree_on_the_sign": "yes"}, "the wurtzite phase's last filled and first empty levels, in eV": {"HSE06": [0.11, -0.33]}}, "phases": {"wurtzite": {"search": "PET-MAD relaxed 51 starts, of which 51 kept this phase, and r²SCAN+rVV10 refined 2.", "r²SCAN+rVV10": {"a_A": 3.146, "c_A": 5.057, "c_over_a": 1.608, "mean_u": 0.3797, "least_and_most_buckling_of_a_column_A": [0.56, 0.78], "volume_per_cation_site_A3": 21.67, "by_element": {"Ga": {"coordination": 4.0, "bond_A": 1.94, "bader_charge_e": 1.66}, "Be": {"coordination": 3.8, "bond_A": 1.803, "bader_charge_e": 1.73}, "Ti": {"coordination": 4.0, "bond_A": 1.92, "bader_charge_e": 2.04}, "N": {"coordination": 3.9, "bond_A": 1.911, "bader_charge_e": -1.73}}}, "r²SCAN": {"a_A": 3.152, "c_A": 5.068}, "PBEsol": {"a_A": 3.147, "c_A": 5.06}, "LDA": {"a_A": 3.119, "c_A": 5.014}, "gap_eV": {"r²SCAN+rVV10": 1.97, "r²SCAN": 1.99, "PBEsol": 1.68, "LDA": 1.64, "HSE06": 2.82}}, "layered hexagonal (held flat)": {"r²SCAN+rVV10": {"a_A": 3.251, "c_A": 4.647, "c_over_a": 1.429, "mean_u": 0.5, "least_and_most_buckling_of_a_column_A": [0.0, 0.0], "volume_per_cation_site_A3": 21.27, "by_element": {"Ga": {"coordination": 3.6, "bond_A": 1.937, "bader_charge_e": 1.7}, "Be": {"coordination": 3.0, "bond_A": 1.754, "bader_charge_e": 1.74}, "Ti": {"coordination": 4.0, "bond_A": 1.947, "bader_charge_e": 2.05}, "N": {"coordination": 3.4, "bond_A": 1.899, "bader_charge_e": -1.76}}}, "r²SCAN": {"a_A": 3.252, "c_A": 4.683}, "PBEsol": {"a_A": 3.257, "c_A": 4.639}, "LDA": {"a_A": 3.231, "c_A": 4.586}, "gap_eV": {"r²SCAN+rVV10": 1.01, "r²SCAN": 1.04, "PBEsol": 0.81, "LDA": 0.74, "HSE06": 1.87}, "last_filled_and_first_empty_levels'_shifts_from_the_wurtzite_phase_eV": {"HSE06": [0.8, -0.15]}}, "rock salt": {"search": "PET-MAD relaxed 67 starts, of which 66 kept this phase, and r²SCAN+rVV10 refined 7.", "r²SCAN+rVV10": {"a_A": 4.206, "volume_per_cation_site_A3": 18.6, "by_element": {"Ga": {"coordination": 5.8, "bond_A": 2.091, "bader_charge_e": 1.75}, "Ti": {"coordination": 5.5, "bond_A": 2.055, "bader_charge_e": 2.1}, "Be": {"coordination": 3.0, "bond_A": 1.707, "bader_charge_e": 1.73}, "N": {"coordination": 4.6, "bond_A": 2.003, "bader_charge_e": -1.81}}}, "r²SCAN": {"a_A": 4.229}, "PBEsol": {"a_A": 4.209}, "LDA": {"a_A": 4.169}, "gap_eV": {"r²SCAN+rVV10": 1.83, "r²SCAN": 1.93, "PBEsol": 1.52, "LDA": 1.46, "HSE06": 2.67}, "last_filled_and_first_empty_levels'_shifts_from_the_wurtzite_phase_eV": {"HSE06": [-0.03, -0.19]}}, "zinc blende": {"search": "PET-MAD relaxed 51 starts, of which 51 kept this phase, and r²SCAN+rVV10 refined 2.", "r²SCAN+rVV10": {"a_A": 4.426, "volume_per_cation_site_A3": 21.67, "by_element": {"Ga": {"coordination": 4.0, "bond_A": 1.941, "bader_charge_e": 1.64}, "Ti": {"coordination": 4.0, "bond_A": 1.917, "bader_charge_e": 2.02}, "Be": {"coordination": 3.8, "bond_A": 1.805, "bader_charge_e": 1.73}, "N": {"coordination": 3.9, "bond_A": 1.912, "bader_charge_e": -1.72}}}, "r²SCAN": {"a_A": 4.435}, "PBEsol": {"a_A": 4.428}, "LDA": {"a_A": 4.388}, "gap_eV": {"r²SCAN+rVV10": 2.48, "r²SCAN": 2.5, "PBEsol": 2.15, "LDA": 2.13, "HSE06": 3.27}, "last_filled_and_first_empty_levels'_shifts_from_the_wurtzite_phase_eV": {"HSE06": [-0.35, 0.09]}}}, "r²SCAN+rVV10_structure_of_the_wurtzite_phase": {"cell_A": [[9.437, 0.0, 0.0], [0.0, 10.897, 0.0], [0.0, 0.0, 10.114]], "fractional_positions": {"Ga": "0.9931 0.9937 0.9987; 0.1723 0.2427 0.0029; 0.0079 0.1683 0.2520; 0.9990 0.9988 0.5038; 0.1748 0.2414 0.5048; 0.0068 0.1658 0.7513; 0.1767 0.4122 0.7461; 0.9987 0.6679 0.2466; 0.1723 0.9250 0.2503; 0.0057 0.4971 0.5005; 0.9988 0.6680 0.7491; 0.1797 0.9288 0.7470; 0.3311 0.1650 0.2503; 0.4930 0.4090 0.2496; 0.4940 0.2414 0.5166; 0.3359 0.5008 0.9932; 0.5037 0.7637 0.9883; 0.4945 0.9271 0.2489; 0.4992 0.7611 0.5093; 0.4911 0.9256 0.7565; 0.8312 0.2406 0.9987; 0.6608 0.1613 0.2476; 0.6609 0.9991 0.5011; 0.8322 0.2452 0.5031; 0.6602 0.1648 0.7516; 0.8289 0.4153 0.7489; 0.6619 0.5041 0.9917; 0.8297 0.9204 0.2439; 0.6629 0.4987 0.5087; 0.8313 0.7532 0.5019; 0.6590 0.6659 0.7551; 0.8277 0.9154 0.7629", "Be": "0.1721 0.4087 0.2531; 0.3432 0.0030 0.0001; 0.3420 0.0079 0.5088; 0.3346 0.1648 0.7488; 0.5005 0.4128 0.7509; 0.3413 0.6660 0.7484; 0.6621 0.9929 0.0026; 0.8213 0.7592 0.0007", "Ti": "0.0024 0.5014 0.9981; 0.1695 0.7560 0.9849; 0.1708 0.7557 0.5060; 0.4961 0.2417 0.9791; 0.3308 0.6626 0.2422; 0.3343 0.4969 0.5047; 0.8369 0.4143 0.2475; 0.6671 0.6688 0.2429", "N": "0.0012 0.0010 0.1910; 0.1685 0.2612 0.1940; 0.0012 0.1660 0.4421; 0.1714 0.4142 0.4325; 0.9982 0.9964 0.6941; 0.1784 0.2446 0.6946; 0.0012 0.1643 0.9427; 0.1661 0.4161 0.9388; 0.0087 0.4956 0.1908; 0.1671 0.7513 0.1829; 0.0032 0.6685 0.4397; 0.1733 0.9178 0.4440; 0.0014 0.4981 0.6916; 0.1758 0.7481 0.6937; 0.9932 0.6700 0.9441; 0.1754 0.9210 0.9410; 0.3313 0.0028 0.1746; 0.4985 0.2489 0.1771; 0.3365 0.1556 0.4400; 0.4994 0.4122 0.4404; 0.3369 0.0152 0.6796; 0.4909 0.2563 0.7065; 0.3324 0.1559 0.9336; 0.4995 0.4169 0.9307; 0.3249 0.4959 0.1910; 0.4965 0.7495 0.1894; 0.3343 0.6661 0.4342; 0.4880 0.9228 0.4406; 0.3417 0.5058 0.6896; 0.4886 0.7486 0.6971; 0.3354 0.6689 0.9315; 0.4986 0.9308 0.9475; 0.6640 0.9989 0.1794; 0.8327 0.2495 0.1926; 0.6636 0.1678 0.4395; 0.8333 0.4174 0.4371; 0.6659 0.9984 0.6896; 0.8337 0.2482 0.6930; 0.6674 0.1535 0.9446; 0.8343 0.4152 0.9459; 0.6653 0.4975 0.1908; 0.8322 0.7486 0.1821; 0.6637 0.6667 0.4345; 0.8313 0.9170 0.4363; 0.6563 0.4948 0.6972; 0.8297 0.7477 0.6901; 0.6745 0.6734 0.9480; 0.8214 0.9093 0.9518"}}, "run_times": ["one phase's search with PET-MAD, and its r²SCAN+rVV10 relaxations in our DFT code, 6 runs (96 atoms): 116 to 485 s each on 8 vCPUs (AMD EPYC 9755, Intel Xeon).", "one route's r²SCAN+rVV10 relaxations and elastic bands in our DFT code, with starts and steps from PET-MAD (96 atoms): 1,016 s on 8 vCPUs (AMD EPYC 9755).", "r²SCAN+rVV10 single points in our DFT code, with a search for lower electronic states and Bader charges (96 atoms): 1,275 s on 8 vCPUs (AMD EPYC 9755).", "the phases, bands and saddle relaxed again in r²SCAN, in our DFT code, with steps from PET-MAD (96 atoms): 823 s on 8 vCPUs (AMD EPYC 9755).", "r²SCAN single points in our DFT code, with a search for lower electronic states (96 atoms): 562 s on 8 vCPUs (AMD EPYC 9755).", "the phases, bands and saddle relaxed again in PBEsol, in our DFT code, with steps from PET-MAD (96 atoms): 454 s on 8 vCPUs (AMD EPYC 9755).", "PBEsol single points in our DFT code, with a search for lower electronic states (96 atoms): 115 s on 8 vCPUs (AMD EPYC 9755).", "the phases, bands and saddle relaxed again in LDA, in our DFT code, with steps from PET-MAD (96 atoms): 636 s on 8 vCPUs (AMD EPYC 9755).", "LDA single points in our DFT code, with a search for lower electronic states (96 atoms): 87 s on 8 vCPUs (AMD EPYC 9755).", "HSE06 single points in our DFT code, with a search for lower electronic states (96 atoms): 89 s on one H100."]}